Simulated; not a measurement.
{"formula": "Nb14WIn", "space_group": "P4/mmm", "property": "electric field gradients and quadrupole couplings", "method": {"name": "r²SCAN", "program": "dft", "known_error": "In our tests on 74 crystals, 83 quadrupole couplings of various elements lay typically 10% from the measured ones, and within 25% four times in five, though small ones can be far off."}, "notes": ["The gradients are for atoms at rest. Vzz is the tensor's principal value of largest size. A coupling is the size of eQVzz/h, for the isotope's tabulated quadrupole moment Q (Stone, IAEA, INDC(NDS)-0833, 2021). A site's number counts its element's sites in the structure's order.", "Spin–orbit coupling is left out, which can move the gradients at and beside W and In. In our tests it moved some heavy elements' by next to nothing, and Bi's in Bi₂Se₃ by over half."], "caution": "Some of these results are doubtful; see the notes after them.", "structure": {"cell": {"a": 6.614, "c": 6.613}, "sites": [["Nb", "1a", 0, 0, 0], ["Nb", "1c", 0.5, 0.5, 0], ["Nb", "2e", 0, 0.5, 0.5], ["Nb", "2f", 0, 0.5, 0], ["Nb", "8r", 0.2418, 0.2418, 0.2474], ["W", "1b", 0, 0, 0.5], ["In", "1d", 0.5, 0.5, 0.5]], "relaxed_in": "r²SCAN", "starting_structure": "a calculated one from the Alexandria database"}, "values": {"sites": {"Nb1": {"Vzz_1e21_V_per_m2": -0.73, "asymmetry": 0.0, "isotope": "93Nb", "quadrupole_coupling_size_MHz": 5.67, "highest_NQR_line_MHz": 0.945}, "Nb2": {"Vzz_1e21_V_per_m2": 9.68, "asymmetry": 0.0, "isotope": "93Nb", "quadrupole_coupling_size_MHz": 74.9, "highest_NQR_line_MHz": 12.5}, "Nb3": {"Vzz_1e21_V_per_m2": 11.9, "asymmetry": 0.03, "isotope": "93Nb", "quadrupole_coupling_size_MHz": 91.8, "highest_NQR_line_MHz": 15.3}, "Nb4": {"Vzz_1e21_V_per_m2": null}, "Nb5": {"Vzz_1e21_V_per_m2": 3.9, "asymmetry": 0.78, "isotope": "93Nb", "quadrupole_coupling_size_MHz": 30.1, "highest_NQR_line_MHz": 4.76}, "W": {"Vzz_1e21_V_per_m2": null}, "In": {"Vzz_1e21_V_per_m2": -0.66, "asymmetry": 0.0, "Vzz_axis": "along c", "isotope": "115In", "quadrupole_coupling_size_MHz": 12.4, "highest_NQR_line_MHz": 2.07}}}, "ground_state": {"method": "r²SCAN", "program": "dft", "energy_above_hull_meV_per_atom": 17, "magnetic_order": "none"}, "notes_on_the_results": {"notes": ["In 10²¹ V/m², Vzz comes out as −0.09 (asymmetry 0.37) at Nb4 and +0.95 (asymmetry 0.00) at W. That isn't given as a value, since it changes much with the k-points.", "At In, a coarser mesh of k-points changes the gradient by 5%.", "By Löwdin's projections, In's p orbital along the axis of Vzz holds 0.87 electrons, and the two across it 0.85 each on average. These counts move charge from anions to cations, so they compare only between sites with like neighbours, and to about 0.03 electron. In our tests an imbalance of under 0.2 electron followed the gradient poorly.", "At Nb1, Nb2, Nb3 and Nb5, a coarser mesh of k-points may change the gradient by up to a quarter, or by 0.04 × 10²¹ V/m² where it is small."]}, "run_times": {"this_property": ["r²SCAN single point with electric field gradients (16 atoms, 640 k-points): 18 s on 16 vCPUs (AMD EPYC).", "r²SCAN single point with electric field gradients (16 atoms, 320 k-points): 19 s on 4 vCPUs (AMD EPYC).", "r²SCAN single point (16 atoms, 686 k-points): 21 s on 16 vCPUs (AMD EPYC).", "Together these used 12 vCPU-minutes."]}}